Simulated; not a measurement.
{"formula": "Na3PuO4", "space_group": "Cmmm", "property": "refractive index and optical absorption", "method": {"name": "r²SCAN by independent particles, moved to HSE06's gap, without excitons, local fields, phonons or spin–orbit coupling", "program": "our DFT code", "known_error": "We have no test on magnets, and in our tests on 54 other crystals with direct gaps over 1.2 eV, it missed the refractive index measured below the gap by 3% on average."}, "notes": ["Spin–orbit coupling, which is left out, splits a partly filled f shell, and may change the gap and this spectrum markedly.", "The onsets share the error of HSE06's gap. We have no test on such magnets, and in our tests on four magnetic dioxides of actinides HSE06 missed the measured gap by 0.3 eV on average.", "The remaining notes are on the crystal's structure and ground state.", "A partly filled 5f shell has several states in r²SCAN, and a calculation can end in one that is up to 0.1 eV per atom above the lowest, with another gap and another ranking of the magnetic orders.", "r²SCAN puts the filled 5f levels of plutonium too high and the empty ones too low, so the real gap may be much wider than r²SCAN's, as it was by 1.5 to 2 eV in our tests of three dioxides.", "r²SCAN can choose the wrong magnetic order, or give one to a crystal that really has none."], "caution": "Some of these results are doubtful; see the notes after them.", "structure": {"cell": {"a": 6.683, "b": 9.291, "c": 3.43}, "sites": [["Na", "2a", 0, 0, 0], ["Na", "4f", 0.25, 0.25, 0.5], ["Pu", "2b", 0.5, 0, 0], ["O", "4h", 0.2751, 0, 0.5], ["O", "4i", 0, 0.289, 0]], "relaxed_in": "r²SCAN", "starting_structure": "a calculated one from the Alexandria database"}, "values": {"refractive_index_at_long_wavelengths": 1.84, "electronic_permittivity": 3.39, "refractive_index_at_589_nm": 1.88, "refractive_index_at_589_nm_by_polarisation": {"along a": 1.73, "along b": 2.0, "along c": 1.9}, "birefringence_at_long_wavelengths": 0.249, "birefringence_at_589_nm": 0.268, "abbe_number": 29, "onset_of_direct_absorption_at_1_per_μm_eV": 3.48, "onset_above_band_gap_eV": 0.34, "onset_of_direct_absorption_at_10_per_μm_eV": 4.87, "direct_absorption_at_589_nm_per_μm": 0, "efficiency_of_an_ideal_solar_cell_0.5_μm_thick_by_direct_absorption_percent": 0.8}, "ground_state": {"method": "r²SCAN", "program": "our DFT code", "energy_above_hull_meV_per_atom": 8, "magnetic_order": "antiferromagnetic"}, "repeats": [{"of": "an absorption spectrum", "report": ["Optical spectrum by independent particles, in VASP with r²SCAN, on the structure that r²SCAN relaxed in our DFT code, without excitons, local fields, phonons or spin–orbit coupling. It takes from our DFT code what the highest bands add to ε₁. VASP's own direct gap at our DFT code's k-point is 1.26 eV, against 1.26 in our DFT code. VASP's spectrum is moved to the first run's gaps in HSE06, which weren't repeated here.", "It gives: Kane energy of the transition across the least direct gap, 0.00 eV; photon energy at which absorption reaches 1 per μm, 3.47 eV; height of the onset of absorption above the band gap, 0.33 eV; absorption coefficient at 589 nm, 0.00 per μm; spread of the onset of absorption between polarisations, 0.03 eV; refractive index at 589 nm, 1.88; birefringence at 589 nm, 0.266; electronic permittivity by independent particles, 3.38; Abbe number, 29.9; long-wave birefringence by independent particles, 0.247; limiting solar efficiency of a film 500 nm thick, 0.8%."]}], "notes_on_the_results": {"notes": ["Every transition is moved up by 1.91 eV, which makes the least direct gap 3.17 eV, as in HSE06. The band gap in HSE06 is 3.14 eV, and without phonons nothing is absorbed between the two.", "The transition across r²SCAN's least direct gap is forbidden or nearly so: its Kane energy 2|p|²/m is under 0.01 eV. No transition at that point up to 3.0 eV higher has a mean Kane energy of 1 eV.", "Direct absorption that is under 1 per μm, but can still matter in a thick piece, begins at the least direct gap of 3.17 eV.", "The polarisations' onsets lie close together: their spread, from where one reaches 1 per μm to where all do, is 0.02 eV.", "Up to 10 eV, the mean ε₂, smoothed by 0.1 eV, has 6 peaks, of which the lowest in energy and the most prominent are 0.15 at 3.6 eV, 3.6 at 6.7 eV, 4.2 at 7.7 eV and 6.6 at 8.5 eV.", "Sunlight (AM1.5G) offers 1.2 mA/cm² above the band gap of 3.14 eV, of which a film 500 nm thick on a mirror, with no reflection at its front, absorbs 0.3. With only the radiative loss of a perfect absorber with that gap, a film's efficiency would be 0.8%. That is as uncertain as the absorption near the edge.", "The shift exceeds the gap that it corrects, so the strength of the absorption near the edge is uncertain. Where that absorption is strong, the index is uncertain too, even at long wavelengths. In a magnet one shift for all transitions is crude, and those within an ion's own shell, which colour many such crystals, are missing. With Pu, spin–orbit coupling could lower the edge by anything from almost nothing to about 1.2 eV, and no value from this spectrum is corrected for that. If p, d or f levels of Pu form a band edge, spin–orbit coupling mixes them, which can brighten a weak or forbidden transition, though not one that parity forbids. r²SCAN misplaces the f levels of Pu, so the transitions from or to them are unreliable.", "The remaining notes are on the crystal's structure and ground state.", "The crystal lies 8 meV per atom above another structure of this formula, in space group Fmmm.", "The ground state's moments on plutonium are the spins alone, without the orbital moments that spin–orbit coupling brings. The real moments on plutonium, and their order, may be quite different, or they may vanish."]}, "run_times": {"this_property": ["Our DFT code, HSE06 single point with band energies, 2 runs (16 atoms, 45 k-points, bands at 7 k-points, spin-polarised): 1.8 to 2.1 min each on 16 vCPUs (AMD EPYC).", "Our DFT code, PBEsol+U single point, 2 runs (16 atoms, 3×3×3 k-mesh, spin-polarised): 7 to 10 s each on 4 vCPUs (Intel Xeon).", "Our DFT code, PBEsol+U search for the lowest filling of the orbitals (16 atoms, 3×3×3 k-mesh, spin-polarised, light settings): 44 s on 4 vCPUs (Intel Xeon).", "Our DFT code, r²SCAN single point with independent-particle optics, 2 runs (16 atoms, 192 k-points, spin-polarised): 19 s (1 k-point for the optics, 45 empty bands) and 6.8 min (71 empty bands, k·p interpolation between the k-points) on 16 vCPUs (Intel Xeon).", "Together these used 3.0 vCPU-hours."]}}